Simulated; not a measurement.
{"formula": "Y2InSe", "space_group": "Cmcm", "property": "electric field gradients and quadrupole couplings", "method": {"name": "r²SCAN+rVV10", "program": "dft", "known_error": "In our tests on 74 crystals, 83 quadrupole couplings of various elements lay typically 10% from the measured ones, and within 25% four times in five, though small ones can be far off."}, "notes": ["The gradients are for atoms at rest. Vzz is the tensor's principal value of largest size. A coupling is the size of eQVzz/h, for the isotope's tabulated quadrupole moment Q (Stone, IAEA, INDC(NDS)-0833, 2021). A site's number counts its element's sites in the structure's order.", "Spin–orbit coupling is left out, which can move the gradients at and beside In. In our tests it moved some heavy elements' by next to nothing, and Bi's in Bi₂Se₃ by over half."], "caution": "Some of these results are doubtful; see the notes after them.", "values": {"sites": {"Y1": {"Vzz_1e21_V_per_m2": -2.08, "asymmetry": 0.97}, "Y2": {"Vzz_1e21_V_per_m2": -7.11, "asymmetry": 0.07}, "In": {"Vzz_1e21_V_per_m2": -8.34, "asymmetry": 0.49, "Vzz_axis": "along a", "isotope": "115In", "quadrupole_coupling_size_MHz": 156, "highest_NQR_line_MHz": 25.4}, "Se": {"Vzz_1e21_V_per_m2": -7.12, "asymmetry": 0.15}}}, "structure": {"cell": {"a": 4.31, "b": 22.81, "c": 4.187}, "sites": [["Y", "4c", 0, 0.0692, 0.25], ["Y", "4c", 0, 0.3177, 0.25], ["In", "4c", 0, 0.4559, 0.25], ["Se", "4c", 0, 0.193, 0.25]], "relaxed_in": "r²SCAN+rVV10", "starting_structure": "a calculated one from the Alexandria database"}, "ground_state": {"method": "r²SCAN+rVV10", "program": "dft", "energy_above_hull_meV_per_atom": 0, "magnetic_order": "none"}, "notes_on_the_results": {"notes": ["By Löwdin's projections, In's p orbital along the axis of Vzz holds 0.95 electrons, and the two across it 0.81 each on average. These counts move charge from anions to cations, so they compare only between sites with like neighbours, and to about 0.03 electron. In our tests an imbalance of under 0.2 electron followed the gradient poorly.", "At Y1, Y2 and Se, a coarser mesh of k-points may change the gradient by up to a quarter, or by 0.04 × 10²¹ V/m² where it is small.", "Where the asymmetry is near 1, Vzz's sign and axis say little."]}, "run_times": {"this_property": ["r²SCAN+rVV10 single point with electric field gradients, 2 runs (8 atoms): 15 s (880 k-points) and 23 s (1,920 k-points) on 16 vCPUs (AMD EPYC).", "r²SCAN+rVV10 single point (8 atoms, 480 k-points): 13 s on 16 vCPUs (AMD EPYC).", "Together these used 14 vCPU-minutes."]}}